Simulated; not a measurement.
{"material": "HfS₂ on BiTeCl", "family": "stacked monolayers of unlike semiconductors", "design": {"first": "BiTeCl", "second": "HfS2"}, "what": "The band offsets of one monolayer on another. The barrier for an electron is the second sheet's conduction edge less the first's, and for a hole the first's valence edge less the second's. Where a sheet's two faces are of different elements, the one named last faces the other sheet. A polar sheet's free structure may be given either way up. No sheet's stability was tested. Structures are Cartesian, in Å.", "method": "The programs are VASP 6.6.1 (our patched build r9) and our DFT code, both without spin polarisation. Each free sheet is relaxed in r²SCAN+rVV10 in VASP, within its structure type, after a rough relaxation in PBEsol. Its band edges against the vacuum are from HSE06 in VASP, plus a shift by spin–orbit coupling. Its r²SCAN edges, which are given for comparison, are also VASP's, without the coupling. For BiTeCl, the spin–orbit shift is the difference between HSE06's bands with and without the coupling, in our DFT code. That sheet's bands are then interpolated onto a finer k-mesh, with the help of r²SCAN's bands with the coupling, also from our DFT code. The rise in the vacuum level across BiTeCl is from HSE06 in VASP, plus what the coupling adds to it in our DFT code's HSE06. For HfS₂, the spin–orbit shift is from r²SCAN in VASP. A slightly strained common cell gives the spacing, the binding and the dipole that joining makes, which is added to the offsets. The stack is relaxed in r²SCAN+rVV10 in VASP, with no dipole correction. Its binding and dipole are from single points in r²SCAN+rVV10 in our DFT code, with a dipole correction and without spin–orbit coupling. The common cell stands for a twisted or incommensurate stack, on which the spacing and binding depend. The sheets' mixing of states and screening of each other are left out, as are excitons, and an alloy is one ordered cell. The check against measurements used only VASP, with spin–orbit shifts from r²SCAN, so the steps in our DFT code are untested against measurement.", "check_against_measurements": {"summary": "No barrier for electrons was scored against a measurement in this family. Five between dichalcogenides of Mo, W or Pt were missed by 0.07 eV on average (Baranowski 2017, Li 2021, Catanzaro 2023, Zhao 2024, Zhang 2025). The one that was found for another sheet, from MoS₂ into BN, is converted from two measurements for holes that disagree (Xing 2020, Huberich 2026), and the calculation is 1.3 eV under their mean. The barrier for holes failed its check, mostly through doubtful measurements that it missed by up to 2.8 eV, as from WSe₂ into SnS₂ (Zribi 2019). It was 0.4 to 0.5 eV too small into BN from three dichalcogenides (Ulstrup 2019, Sushko 2020, Magorrian 2022), and 0.4 too large from MoSe₂ into PbI₂ (Xiao 2020). From WS₂ into GaS it is 0.97 eV, against 0.58 for stoichiometric GaS and 0.92 for a sulphur-poor film (Lu 2021). The least change below is a guess from those misses. No binding energy was checked.", "properties": {"barrier for electrons": {"bar": "unchecked", "least_change_taken_as_resolved": "0.6 eV"}}, "failed": {"barrier for holes": "an error in a change of 1.12 eV, against a bar of 0.35 and 1.07 for predicting no change, mostly through three doubtful measurements among nine"}}, "caution": "Some of these results are doubtful; see the notes after them.", "first": {"name": "BiTeCl", "formula": "BiTeCl", "structure_type": "octahedra, like CdI₂", "edges_against_the_facing_vacuum_eV": {"r2SCAN": {"valence": -7.133, "conduction": -4.96}, "HSE06": {"valence": -7.416, "conduction": -4.944}, "HSE06_with_spin_orbit_shift": {"valence": -7.183, "conduction": -5.846}}, "edges_in_this_cell's_zone": ["Γ", "Γ"], "gap_eV": 1.337, "least_direct_gap_eV": 1.337, "vacuum_rise_from_far_to_facing_side_eV": 1.3, "before_relaxing": {"symbols": ["Cl", "Bi", "Te"], "cell": [[3.7752, 0.0, 0.0], [-1.8876, 3.269419, 0.0], [0.0, 0.0, 17.550974]], "positions": [[0.0, 2.179613, 7.0], [0.0, 0.0, 8.489593], [1.8876, 1.089806, 10.550974]]}, "relaxed": {"symbols": ["Cl", "Bi", "Te"], "cell": [[4.247868, 0.0, 0.0], [-2.123934, 3.678762, 0.0], [0.0, 0.0, 17.38931]], "positions": [[-0.0, 2.452508, 7.0], [-0.0, 0.0, 8.623537], [2.123934, 1.226254, 10.38931]]}}, "second": {"name": "HfS2", "formula": "HfS2", "structure_type": "octahedra, like CdI₂", "edges_against_the_facing_vacuum_eV": {"r2SCAN": {"valence": -6.692, "conduction": -5.065}, "HSE06": {"valence": -6.999, "conduction": -4.911}, "HSE06_with_spin_orbit_shift": {"valence": -6.925, "conduction": -4.918}}, "edges_in_this_cell's_zone": ["Γ", "M"], "gap_eV": 2.007, "least_direct_gap_eV": 2.883, "vacuum_rise_from_far_to_facing_side_eV": 0.0, "before_relaxing": {"symbols": ["S", "Hf", "S"], "cell": [[3.6465, 0.0, 0.0], [-1.82325, 3.157962, 0.0], [0.0, 0.0, 16.877623]], "positions": [[-0.0, 2.105308, 7.0], [0.0, 0.0, 8.438812], [1.82325, 1.052654, 9.877623]]}, "relaxed": {"symbols": ["S", "Hf", "S"], "cell": [[3.628752, 0.0, 0.0], [-1.814376, 3.142591, 0.0], [0.0, 0.0, 16.875097]], "positions": [[-0.0, 2.095061, 7.0], [-0.0, 0.0, 8.437548], [1.814376, 1.04753, 9.875097]]}}, "alignment": "type II, with electrons in BiTeCl and holes in HfS₂, 1.04 eV apart", "barriers_from_first_into_second_eV": {"electron": 0.963, "hole": -0.293}, "stack": {"principal_strains": [[-0.0068, -0.0068], [0.0069, 0.0069]], "spacing_A": 3.297, "rigid_binding_meV_per_A2": 10.26, "rise_of_second_sheet_by_the_dipole_eV": 0.034, "before_relaxing": {"symbols": ["Cl", "Bi", "Te", "Cl", "Bi", "Te", "Cl", "Bi", "Te", "S", "Hf", "S", "S", "Hf", "S", "S", "Hf", "S", "S", "Hf", "S"], "cell": [[7.307685, 0.0, 0.0], [-3.653842, 6.328641, 0.0], [0.0, 0.0, 23.603407]], "positions": [[2.435895, 4.219094, 10.38931], [0.0, 4.219094, 8.765773], [1.217948, 2.109547, 7.0], [2.435895, 0.0, 10.38931], [0.0, 0.0, 8.765773], [-2.435895, 4.219094, 7.0], [-1.217947, 2.109547, 10.38931], [3.653843, 2.109547, 8.765773], [4.87179, 0.0, 7.0], [0.31, 2.279547, 16.603407], [-1.516921, 3.33432, 15.165859], [5.790763, 1.224774, 13.72831], [3.963843, 2.279547, 16.603407], [2.136921, 3.33432, 15.165859], [2.136921, 1.224774, 13.72831], [-1.516921, 5.443867, 16.603407], [0.31, 0.17, 15.165859], [3.963842, 4.389094, 13.72831], [2.136922, 5.443867, 16.603407], [3.963842, 0.17, 15.165859], [0.31, 4.389094, 13.72831]]}, "relaxed": {"symbols": ["Cl", "Bi", "Te", "Cl", "Bi", "Te", "Cl", "Bi", "Te", "S", "Hf", "S", "S", "Hf", "S", "S", "Hf", "S", "S", "Hf", "S"], "cell": [[7.307685, 0.0, 0.0], [-3.653842, 6.328641, 0.0], [0.0, 0.0, 23.557645]], "positions": [[2.429778, 4.215711, 10.414014], [0.0005, 4.218989, 8.781259], [1.218628, 2.10762, 7.000025], [2.441046, -0.008676, 10.410654], [0.000761, -0.001197, 8.776413], [4.870795, 4.219077, 7.000083], [-1.215573, 2.120514, 10.403786], [3.653754, 2.109678, 8.776723], [4.873376, 0.000877, 7.0], [0.310281, 2.281678, 16.556593], [-1.516255, 3.334899, 15.129418], [5.787554, 1.219275, 13.714679], [3.963283, 2.28122, 16.556187], [2.137134, 3.335096, 15.129211], [2.134419, 1.229156, 13.70797], [-1.51673, 5.444185, 16.557645], [0.310851, 0.169373, 15.129739], [3.967224, 4.38987, 13.704028], [2.136129, 5.443715, 16.557335], [3.96338, 0.169049, 15.129766], [0.30809, 4.389019, 13.6989]]}}, "notes_on_the_results": {"warnings": ["One barrier is too near zero for this method to settle the type of alignment."]}, "run_times": ["HSE06 bands of a free sheet in our DFT code, on 12×12 k-points (3 atoms): 20 s on 16 vCPUs (Intel Xeon).", "HSE06 bands of a free sheet with spin–orbit coupling in our DFT code, on 12×12 k-points (3 atoms): 348 s on 16 vCPUs (Intel Xeon).", "r²SCAN bands of a free sheet with spin–orbit coupling in our DFT code, on 24×24 k-points (3 atoms): 67 s on 16 vCPUs (AMD EPYC).", "single point in r²SCAN+rVV10, in our DFT code, 3 runs (9 to 21 atoms): 10 to 30 s each on 8 vCPUs (AMD EPYC, Intel Xeon)."]}